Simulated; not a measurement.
{"formula": "TiTa3Fe4", "space_group": "P4/mmm", "property": "magnetic ground state among collinear orders", "method": {"name": "r²SCAN", "program": "dft", "known_error": "On metals of V to Ni other than oxides and halides in our tests, it told rightly whether a magnet has a net moment or is an antiferromagnet in 82 of 96, made strong magnets' net moments 14% too large on average, and gave moments to 13 of 22 that have no magnetic order. Its competing phases and elements may have used any of our builds. Put on one zero, their energies agreed within 0.13 meV per atom in nine of ten, but about one magnetic run in fifty ended in another state."}, "notes": ["The moments are spins alone, and a site's is that within a sphere whose radius is about 0.4 of its atom's shortest bond.", "A label such as Ta1 counts that element's sites, in the structure's order.", "The values with spin–orbit coupling rest on a further run, with no atom moved and the spins started along c. All the others leave it out.", "The polarisation is averaged over about 0.1 eV.", "Moments that are too large can reverse the polarisation's sign, as they do in iron.", "r²SCAN puts the magnetic metals Cr, Fe and Co too low in energy beside many of their compounds, so one that has been made can seem unstable, most of all where that element is among its competing phases.", "In our tests r²SCAN made most magnetic metals' net moments too large, a few by over half. A weak moment can be several times too large, and even a large one may not be real."], "caution": "Some of these results are doubtful; see the notes after them.", "structure": {"cell": {"a": 3.042, "c": 12.168}, "sites": [["Ti", "1a", 0, 0, 0], ["Ta", "1b", 0, 0, 0.5], ["Ta", "2g", 0, 0, 0.2464], ["Fe", "2h", 0.5, 0.5, 0.1229], ["Fe", "2h", 0.5, 0.5, 0.3733]], "relaxed_in": "r²SCAN", "starting_structure": "a calculated one from the Alexandria database"}, "values": {"magnetic_order": "ferrimagnetic", "kind_of_order_is_decided_in_this_method": true, "net_moment_μB_per_formula_unit": 3.02, "magnetisation_T": 0.31, "site_moments_μB": {"Ti": -0.67, "Ta1": -0.3, "Ta2": -0.34, "Fe1": 1.45, "Fe2": 1.55}, "spin_polarisation_at_fermi_level_percent": 63, "with_spin_orbit": {"sizes_of_spin_moments_μB": {"Ti": 0.68, "Ta": 0.32, "Fe": {"from": 1.47, "to": 1.58}}, "net_spin_moment_μB_per_formula_unit": 3.14}, "without_it_on_the_same_k_points": {"sizes_of_spin_moments_μB": {"Ti": 0.69, "Ta": 0.33, "Fe": {"from": 1.46, "to": 1.57}}, "net_spin_moment_μB_per_formula_unit": 3.04}, "list_of_orders": [{"order": "the ground state's order (spins opposed in all of the Fe1–Ti pairs at 2.62 Å, none of the Fe1–Fe1 pairs at 2.99 Å, none at 3.04 Å, none of the Fe1–Fe2 pairs at 3.05 Å and none of the Fe2–Fe2 pairs at 3.09 Å)", "energy_meV_per_magnetic_atom": 0}, {"order": "spins opposed in all of the Fe1–Ti pairs at 2.62 Å, none of the Fe1–Fe1 pairs at 2.99 Å, none at 3.04 Å, none of the Fe1–Fe2 pairs at 3.05 Å and all of the Fe2–Fe2 pairs at 3.09 Å", "energy_meV_per_magnetic_atom": 11.0}, {"order": "spins opposed in all of the Fe1–Fe1 pairs at 2.99 Å, none at 3.04 Å, half of the Fe1–Fe2 pairs at 3.05 Å and none of the Fe2–Fe2 pairs at 3.09 Å (no moment on Ti)", "energy_meV_per_magnetic_atom": 16.8}]}, "ground_state": {"method": "r²SCAN", "program": "dft", "energy_above_hull_meV_per_atom": 42}, "notes_on_the_results": {"notes": ["By their coarse meshes of k-points, the list's energies can be several meV off.", "This is the lowest state found from 38 collinear starts. The list's distances and energies, per Fe, are from rougher runs with fewer k-points, on the structure relaxed from parallel spins. Some spins of a parallel start turned over by themselves, so there is no relaxed parallel state to compare with. The list leaves out further states, from +17.4 up."]}}